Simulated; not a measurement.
{"formula": "PdAsS", "space_group": "P2_13", "property": "core-level shift in X-ray photoemission", "of": {"line": "S 2p", "reference": "2H-TaS₂, in space group 194"}, "method": {"name": "r²SCAN without spin–orbit coupling, with a core electron lifted to the Fermi level on one atom in a supercell of 24 atoms, and the valence electrons relaxed (ΔSCF). Our own script subtracts the reference crystal's result", "program": "VASP 6.6.1", "known_error": "In our tests on 43 lines of metals it missed the measured shifts by 0.3 eV on average, and Pd's and Pt's in intermetallics were about 0.6 too high."}, "notes": ["A positive shift is a higher binding energy than the reference's. The initial-state part is from the level's depth in the ground state, and the screening part is positive where the hole is screened less well than in the reference. Satellites, vibrations and surfaces are left out.", "The level's depth is from the crystal's own cell, and the screening part from two runs of the supercell with the same settings, with the hole and without. There the hole's atom is a species of its own, and the others may have softer PAW files.", "The reference was calculated at its measured structure."], "values": {"binding_energy_from_the_fermi_level_eV": 161.8, "binding_energy_shift_eV": 0.99, "initial_state_part_eV": 1.37, "screening_part_eV": -0.38, "counted_from": "the Fermi level", "reference_counted_from": "the Fermi level"}, "structure": {"cell": {"a": 5.992}, "sites": [["Pd", "4a", 0.249, 0.249, 0.249], ["As", "4a", 0.6382, 0.6382, 0.6382], ["S", "4a", 0.8563, 0.8563, 0.8563]], "relaxed_in": "r²SCAN", "starting_structure": "a measured one from the Crystallography Open Database"}, "ground_state": {"method": "r²SCAN", "program": "our DFT code", "energy_above_hull_meV_per_atom": 0, "magnetic_order": "none"}, "run_times": {"this_property": ["VASP, r²SCAN ground state with its core levels, 2 runs: 26 s (6 atoms, 900 k-points) and 98 s (12 atoms, 432 k-points) on 16 vCPUs (Intel Xeon).", "VASP, r²SCAN ΔSCF core-level binding energy from a ground state and a core-hole run, 2 runs: 3.0 min (24 atoms, 4×4×4 k-mesh) and 13 min (54 atoms, 48 k-points) on 16 vCPUs.", "Together these used 4.9 vCPU-hours.", "Its runs, timed or not, include those on its reference."]}}